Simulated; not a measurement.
{"formula": "CaAlTaO5", "space_group": "C2/c", "property": "band gap", "method": {"name": "HSE06, without phonons or spin–orbit coupling, but for the values that name the coupling", "program": "dft", "known_error": "In our tests on 35 oxides of early transition metals to which it gave over 4 eV, HSE06's gap was always wider than the measured one, mostly an edge of absorption, by 1.0 eV on average."}, "notes": ["HSE06's band edges were sought on its k-mesh, at points where the ground state's bands lie at or near their edges, and where its own levels pointed to a narrower gap. So a place that symmetry doesn't fix is usually taken from those bands, and is only rough.", "The change that spin–orbit coupling makes to the gap is from HSE06 made self-consistent with it.", "Coordinates of k are in the reciprocal axes of the conventional cell."], "values": {"band_gap_eV": 5.58, "gap_type": "indirect", "valence_top_at": "near k = (0.32, 0.01, −0.18)", "conduction_bottom_at": "Γ", "least_direct_gap_eV": 5.65, "least_direct_gap_at": "Γ", "band_gap_with_spin_orbit_eV": 5.54, "least_direct_gap_with_spin_orbit_eV": 5.61}, "structure": {"cell": {"a": 6.718, "b": 8.938, "c": 7.368, "beta": 114.4}, "sites": [["Ca", "4e", 0, 0.3325, 0.25], ["Al", "4e", 0, 0.6835, 0.25], ["Ta", "4a", 0, 0, 0], ["O", "4e", 0, 0.0744, 0.25], ["O", "8f", 0.1038, 0.2038, 0.6128], ["O", "8f", 0.1913, 0.4418, 0.9127]], "relaxed_in": "r²SCAN", "starting_structure": "a calculated one from the Materials Project"}, "ground_state": {"method": "r²SCAN", "program": "dft", "energy_above_hull_meV_per_atom": 6, "band_gap_eV": 4.49, "band_gap_with_spin_orbit_eV": 4.43, "magnetic_order": "none"}, "run_times": {"this_property": ["HSE06 single point with band energies, 2 runs (16 atoms): 33 s (30 k-points, bands at 2 k-points) and 43 s (3×3×3 k-mesh, bands at 1 k-point) on 16 vCPUs.", "HSE06+SOC single point with band energies (16 atoms, 3×3×3 k-mesh, bands at 1 k-point): 2.6 min on 16 vCPUs (Intel Xeon).", "Together these used 62 vCPU-minutes."]}}